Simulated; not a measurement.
{"formula": "Ba2CaMoO6", "space_group": "Fm-3m", "property": "Seebeck coefficient against doping and temperature", "of": {"carriers": "holes"}, "method": {"name": "Boltzmann equation at a constant relaxation time, on HSE06's bands with spin–orbit coupling, as our own script fitted them to its levels and r²SCAN's", "program": "The DFT code and BoltzTraP2 26.3.1"}, "notes": ["BoltzTraP2 interpolated the bands from 59 k-points that symmetry leaves distinct, and misses further points near the edges by about 1 meV.", "Each mass is that of one parabolic band with as many holes and the same conductivity or Seebeck coefficient.", "While one sign of carrier conducts, the coefficient depends on how the relaxation time changes with energy, and not on its length. The second set of values has scattering in proportion to the density of states, which in doped crystals missed measurements by more, nearly always falling short, and sometimes had the wrong sign.", "Doping only moves the Fermi level in the static crystal's bands, which is crude at 10²¹ per cm³. Phonon drag and polarons are left out, and whether the crystal can be so doped or so heated isn't calculated.", "The remaining notes are on the crystal's structure and ground state.", "The gap in r²SCAN is typically 20 to 30% too narrow, by our tests."], "caution": "Some of these results are doubtful; see the notes after them.", "structure": {"cell": {"a": 8.391}, "sites": [["Ba", "8c", 0.25, 0.25, 0.25], ["Ca", "4a", 0, 0, 0], ["Mo", "4b", 0.5, 0.5, 0.5], ["O", "24e", 0.2712, 0, 0]], "relaxed_in": "r²SCAN", "starting_structure": "a measured one from the Crystallography Open Database"}, "values": {"net_doping_per_cm3": [1e+18, 1e+19, 1e+20, 1e+21], "seebeck_coefficient_microvolt_per_K": {"300 K": [755, 557, 360, 173], "600 K": [824, 625, 427, 230], "900 K": [854, 655, 457, 258]}, "seebeck_coefficient_with_scattering_by_density_of_states_microvolt_per_K": {"300 K": [695, 497, 304, 144], "600 K": [796, 598, 400, 210], "900 K": [833, 635, 436, 239]}, "conductivity_over_relaxation_time_1e18_per_ohm_m_s": {"300 K": [0.012, 0.12, 1.2, 12], "600 K": [0.011, 0.11, 1.1, 11], "900 K": [0.01, 0.1, 1.0, 9.8]}, "fermi_level_below_the_valence_band_top_eV": {"300 K": [-0.16, -0.1, -0.04, 0.04], "600 K": [-0.37, -0.25, -0.13, 0.0], "900 K": [-0.6, -0.43, -0.25, -0.06]}, "conductivity_mass_in_electron_masses": {"300 K": [2.4, 2.4, 2.4, 2.4], "600 K": [2.5, 2.5, 2.5, 2.6], "900 K": [2.8, 2.8, 2.8, 2.9]}, "seebeck_mass_in_electron_masses": {"300 K": [7.6, 7.6, 7.6, 7.5], "600 K": [6.4, 6.4, 6.4, 6.2], "900 K": [5.4, 5.4, 5.4, 5.2]}, "highest_power_factor_over_relaxation_time_1e10_W_per_m_K2_s": {"300 K": 35, "600 K": 57, "900 K": 65}, "doping_at_that_power_factor_per_cm3": {"300 K": 1e+21, "600 K": 1e+21, "900 K": 1e+21}, "seebeck_coefficient_at_that_power_factor_microvolt_per_K": {"300 K": 173, "600 K": 230, "900 K": 258}, "gap_of_these_bands_eV": 3.45}, "ground_state": {"method": "r²SCAN", "program": "dft", "energy_above_hull_meV_per_atom": 0, "magnetic_order": "none"}, "notes_on_the_results": {"notes": ["The bands are r²SCAN's, corrected by a fit to HSE06's own levels at 52 k-points. Near the edges the fit misses a point that is left out of it by about 1 meV, on average.", "The bands have a gap of 3.45 eV, against a gap of 2.50 eV in r²SCAN with spin–orbit coupling.", "Within 0.3 eV of their top, the valence bands have maxima at Γ (one valley, shared by 2 bands) and at Γ (one valley, 0.02 eV lower).", "The highest power factor is sought among the dopings of 10¹⁷ to 10²¹ per cm³ that give the coefficient the carriers' own sign, and leave the Fermi level within 0.5 eV of the gap. At 300, 600 and 900 K it is still rising at one of those limits."], "on_the_method": {"known_error": "In our only tests with gaps over 1 eV in r²SCAN, on three oxides and TiCoSb, whose gaps reach 2.2 eV, it fell short of all 14 measured coefficients, typically by a third."}}, "run_times": {"this_property": ["r²SCAN+SOC single point with band energies, 2 runs (10 atoms, 4×4×4 k-mesh): 10 s (bands at 20 k-points) and 15 s (bands at 71 k-points) on 16 vCPUs (AMD EPYC).", "r²SCAN+SOC single point with band energies (10 atoms, 4×4×4 k-mesh, bands at 4 k-points): 11 s on 4 vCPUs (AMD EPYC).", "Gaussian-process model of a hybrid's correction to the bands, 3 runs: 1 to 2 s each on 4 vCPUs (Intel Xeon), summing to 4 s.", "HSE06+SOC single point with band energies, 2 runs (10 atoms, 3×3×3 k-mesh, light settings): 80 s (bands at 20 k-points) and 1.7 min (bands at 28 k-points) on 16 vCPUs (AMD EPYC).", "BoltzTraP2, band interpolation and Boltzmann transport (10 atoms, 12 bands, 59 irreducible k-points): 8 s on 4 vCPUs (Intel Xeon).", "BoltzTraP2, band interpolation and search for valleys (10 atoms, 12 bands, 59 irreducible k-points): 3 s on 4 vCPUs (Intel Xeon).", "Together these used 57 vCPU-minutes."]}}